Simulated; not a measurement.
{"title": "Diffusion of Li through WC, by W vacancies", "series": ["Guests in WC, on the W site", "Li in conducting carbides, on a metal's site"], "method": "Plane-wave PAW DFT in our DFT code, in a neutral periodic cell of the ideal crystal, of fixed size, at 0 K, with no zero-point energy or spin–orbit coupling. The learned potential PET-OMat-S 1.0 proposed starting structures, and gives none of the values. r²SCAN relaxed them with quicker settings: a 2×2×2 k-mesh, a smearing of 0.2 eV, coarser grids, larger cores for a host's late metals, and plane waves that fade out around 390 eV. r²SCAN's energies are single points at those structures, on a 6×6×6 mesh (interpolated from a coarser one) with that cutoff at 390 eV and a search for lower electronic and magnetic states, and are extrapolated from a smearing of 0.1 eV to none. PBEsol, RPBE and optB86b-vdW gave single points on the coarse mesh, with spin only where r²SCAN has moments and with those structures stretched to each one's own lattice, and take r²SCAN's correction for the mesh.", "search": "The potential found 25 forms and tried 134 paths between them. r²SCAN then made 26 relaxations, screened the saddles that could matter by single points, and made 15 climbing-image elastic bands, from bent starts. No saddle's vibrations were calculated. The search allows one vacancy, within 5.2 Å of the guest, and at most one host atom on a wrong site, so it leaves out clusters of vacancies. This is diffusion through the perfect lattice, while in a real film grain boundaries are often much faster.", "definitions": "The migration barrier is the highest saddle of the lowest path found on which the guest can travel without end, over the defect's lowest form. The pair has to travel as a whole, so the vacancy must also get round the guest, or leave it and come back. A binding energy is positive where the two attract. The activation energies are the highest saddle over the lone guest on its site, with and without the cost of making the vacancy, and hold at low temperature while few guests are paired. But where a vacancy costs less than the binding energy, most guests on these sites are paired in equilibrium, so the one with equilibrium vacancies counts from the pair, and equals the migration barrier. Clusters aren't allowed for. A guest that prefers another sort of site has to pay that difference too. A removed host atom goes to a reservoir at either of two limits. Each is where the host meets that pure element (body-centred cubic W; diamond) or, if that comes first, where the other element's vacancies cost nothing. Each method has its own limits, which are named as in r²SCAN. These are outer bounds, which ignore antisites, the host's other compounds and any that the guest would form. A relaxation volume is by how much the defect would swell the crystal at a fixed shape (which the bulk modulus also assumes), and directions are on the conventional cell's three axes.", "known_errors": "Against measurements, the main method's activation energies with equilibrium vacancies, taken at a pure element's chemical potential or midway between the two and not at these records' narrower limits, were 51% off on average (2.25 eV, and at worst 101% too high, for Mo in MoSi₂) for 10 cases in TiC, ZrC, NbC, NiAl, MoSi₂, TiSi₂, CoSi₂ and TiN, and 9 were too high. That misses our mark for the values. The other functionals erred alike. The cell's size and the search's limits explain a part. The rest, which wasn't tested, is probably that real samples are off stoichiometry, and diffuse by clusters of defects or along boundaries. So diffusion in a real film may be many decades faster. The barrier wasn't checked apart from the other terms. In tests, a final mesh 1.6 times as dense moved 9 barriers by 0.01 eV on average (0.4% of their size, and 0.03 eV at most), and 21 vacancies' formation energies by 0.03 eV on average (1.4% of their size, and 0.13 eV at most). Cells of twice the size moved 14 barriers by 0.09 eV on average (3.0% of their size, and 0.39 eV at most), and 12 vacancies' formation energies by 0.07 eV on average (2.3% of their size, and 0.29 eV at most). VASP in our DFT code's place moved 7 barriers by 0.01 eV on average (0.3% of their size, and 0.02 eV at most), and 4 vacancies' formation energies by 0.01 eV on average (0.3% of their size, and 0.02 eV at most). The search can miss a lower path or form. Of 53 routes that a test searched again, twice as hard and with other potentials, 4 ended with a saddle or a resting form over 0.1 eV lower, and 2 with one that much higher, by up to 23% of the barrier. Binding energies are less sure in proportion. The denser mesh moved 7 of them by 0.03 eV on average (9% of their size, and 0.06 eV at most), and the larger cells moved 10 by 0.04 eV (10%, and 0.14 eV at most).", "host": {"name": "WC", "structure": "WC type", "space_group": "P-6m2 (187)", "r²SCAN lattice constants, Å": [2.913, 2.913, 2.836], "r²SCAN bulk modulus, GPa": 404, "supercell": "128 sites, at least 11.34 Å from their images", "formation energy, eV per atom": {"r²SCAN": -0.23, "PBEsol": -0.25, "RPBE": -0.2, "optB86b-vdW": -0.25}, "r²SCAN mean Bader charges, e": {"W": 1.49, "C": -1.49}, "r²SCAN chemical potentials, in eV from the pure elements'": {"W-rich": {"W": 0.0, "C": -0.46}, "C-rich": {"W": -0.46, "C": 0.0}}}, "values": {"migration barrier, eV": {"r²SCAN": 2.86, "PBEsol": 3.07, "RPBE": 2.83, "optB86b-vdW": 2.98}, "vacancy's formation energy, eV": {"against pure W": {"r²SCAN": 6.5, "PBEsol": 6.75, "RPBE": 6.06, "optB86b-vdW": 6.54}, "W-rich": {"r²SCAN": 6.5, "PBEsol": 6.75, "RPBE": 6.06, "optB86b-vdW": 6.54}, "C-rich": {"r²SCAN": 6.04, "PBEsol": 6.26, "RPBE": 5.66, "optB86b-vdW": 6.05}}, "activation energy with equilibrium vacancies, eV": {"W-rich": {"r²SCAN": 8.82, "PBEsol": 9.3, "RPBE": 8.38, "optB86b-vdW": 8.99}, "C-rich": {"r²SCAN": 8.36, "PBEsol": 8.81, "RPBE": 7.97, "optB86b-vdW": 8.5}}, "binding energy of the lowest pair, eV": {"r²SCAN": 0.54, "PBEsol": 0.51, "RPBE": 0.52, "optB86b-vdW": 0.52}, "activation energy at a fixed concentration of vacancies, eV": {"r²SCAN": 2.32, "PBEsol": 2.55, "RPBE": 2.31, "optB86b-vdW": 2.45}, "r²SCAN binding energy of a pair 5.05 Å apart, partly with the quicker settings, eV": 0.15, "the path's highest hop that moves the guest": {"in which": "the guest moves 2.79 Å", "its top over the lowest pair, eV": {"r²SCAN": 0.74, "PBEsol": 0.78, "RPBE": 0.74, "optB86b-vdW": 0.76}}, "directions": "That barrier is for travel within the (0 0 1) plane or any equivalent. A vacancy that goes further than 5.2 Å from the guest wasn't tried, and might open more directions at that barrier.", "migration barrier in all three dimensions (an upper bound), eV": {"r²SCAN": 4.17, "PBEsol": 4.14, "RPBE": 3.94, "optB86b-vdW": 4.06}, "agreement": "r²SCAN, PBEsol, RPBE and optB86b-vdW put the migration barrier from 2.83 to 3.07 eV, a spread of 8% of r²SCAN's value."}, "rates": {"about": "Each is log₁₀ of a rate in s⁻¹, as ν exp(−E/kT) with that functional's energy. ν is 3.2 THz, the frequency in a sine-shaped well of the limiting hop's r²SCAN height, length and mass. That leaves out the entropy and the number of equivalent hops, which can add two or more decades, and an error of 0.1 eV is 0.75 decades at 400 °C.", "one pair's passages over the highest saddle": {"100 °C": {"r²SCAN": -26.2, "PBEsol": -28.9, "RPBE": -25.7, "optB86b-vdW": -27.7}, "400 °C": {"r²SCAN": -8.9, "PBEsol": -10.5, "RPBE": -8.7, "optB86b-vdW": -9.8}, "800 °C": {"r²SCAN": -0.9, "PBEsol": -1.9, "RPBE": -0.8, "optB86b-vdW": -1.5}}}, "the lowest form, in r²SCAN": {"form": "The guest is on a site of W, 0.06 Å from its centre. Empty site: W (2.8 Å from the guest).", "guest's nearest atoms' distances, Å": {"C": [2.22, 2.22, 2.3, 2.3, 2.34, 2.34], "W": [2.76, 2.76, 2.77]}, "guest's Bader charge, e": 0.86, "guest's Bader volume, Å³": 2.8, "guest's moment, μB": 0.0, "relaxation volume, Å³": -3.1, "atoms around the guest (x y z from it, Å)": "C 1.38 -0.90 -1.49; C 1.38 -0.90 1.49; C -0.06 1.78 1.46; C -0.06 1.78 -1.46; C -1.60 -0.88 1.46; C -1.60 -0.88 -1.46; W -0.06 0.01 2.76; W -0.06 0.01 -2.76; W 1.39 -2.40 0.00; W 1.41 2.52 0.00; W -1.53 -2.50 0.00; W -1.49 2.53 0.00; W -2.97 -0.02 0.00"}, "the highest saddle, in r²SCAN": {"on a hop in which": "an atom of W moves 2.72 Å", "that atom's nearest atoms' distances, Å": {"C": [1.93, 1.93, 2.49, 2.49, 2.49, 2.49], "W": [2.5]}, "guest's nearest atoms' distances, Å": {"C": [2.24, 2.24, 2.28, 2.28, 2.28, 2.28], "W": [2.79, 2.8, 2.8, 2.88, 2.88]}, "guest's Bader charge, e": 0.86, "guest's Bader volume, Å³": 2.8, "guest's moment, μB": 0.0, "relaxation volume, Å³": -0.4, "atoms around the guest (x y z from it, Å)": "C 1.41 -0.81 -1.54; C 1.41 -0.81 1.54; C 0.03 1.76 1.46; C -1.51 -0.91 1.46; C 0.03 1.76 -1.46; C -1.51 -0.91 -1.46; W 2.41 -1.39 0.00; W 0.00 0.00 2.80; W 0.00 0.00 -2.80; W -1.40 2.52 0.00; W -2.88 -0.05 0.00; W 1.50 2.49 0.00; W -1.40 -2.54 0.00"}, "path": {"about": "Energies here are r²SCAN's with the quicker settings, over form A, which is the lowest with the final ones. These hops can be repeated without end, and each round advances the guest by 2.52 Å along [1 -1 0] on average.", "forms": {"A": {"energy, eV": 0.0, "form": "The guest is on a site of W, 0.06 Å from its centre. Empty site: W (2.8 Å from the guest)."}, "B": {"energy, eV": 2.2, "form": "The guest is on a site of W, 0.42 Å from its centre. Empty or shared sites: W (3.3 Å from the guest), W (3.3 Å from the guest). An atom of W (2.4 Å from the guest) lies off the sites, 1.99 Å from an atom of C."}}, "hops": [{"from": "A", "to": "B", "in which": "an atom of W moves 1.57 Å", "top, eV": 2.7}, {"from": "B", "to": "A", "in which": "an atom of W moves 1.57 Å", "top, eV": 2.7}, {"from": "A", "to": "A", "in which": "an atom of W moves 2.72 Å", "top, eV": 2.86}, {"from": "A", "to": "A", "in which": "the guest moves 2.79 Å", "top, eV": 0.74}]}, "run_times": ["r²SCAN relaxation of the perfect supercell, in our DFT code (128 atoms): 47 s on 16 vCPUs (AMD EPYC).", "r²SCAN single points at the full cutoff, on the fine mesh with a search for lower electronic states, and on the coarse mesh, in our DFT code, 8 runs (127 to 128 atoms): 466 to 1,612 s each on 16 vCPUs (AMD EPYC, Intel Xeon).", "single points in PBEsol, RPBE, optB86b-vdW, in our DFT code, 4 runs (127 to 128 atoms): 96 to 642 s each on 8 vCPUs (AMD EPYC, Intel Xeon).", "relaxations of a reference crystal or molecule in each functional, in our DFT code, 8 runs (1 to 8 atoms): 4 to 17 s each on 8 vCPUs (AMD EPYC).", "a search for forms and paths with the learned potential PET-OMat-S 1.0, which only proposes structures (127 atoms): 1,419 s on 8 vCPUs (Intel Xeon).", "a stretch of the search for the lowest path, which is many r²SCAN relaxations and elastic bands, in our DFT code, 6 runs (127 atoms): 3 to 3,565 s each on 16 vCPUs (AMD EPYC, Intel Xeon).", "a search for single sites' forms with the learned potential PET-OMat-S 1.0, which only proposes structures, 2 runs (127 to 128 atoms): 49 to 351 s each on 4 vCPUs (AMD EPYC).", "r²SCAN relaxations of one site, in our DFT code, 2 runs (127 to 128 atoms): 47 to 55 s each on 8 vCPUs (AMD EPYC)."]}